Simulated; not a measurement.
{"formula": "ZrNiCu", "space_group": "I4mm", "property": "electric field gradients and quadrupole couplings", "method": {"name": "r²SCAN", "program": "our DFT code", "known_error": "In our tests on 74 crystals, 83 quadrupole couplings of various elements lay typically 10% from the measured ones, and within 25% four times in five, though small ones can be far off."}, "notes": ["The gradients are for atoms at rest. Vzz is the tensor's principal value of largest size. A coupling is the size of eQVzz/h, for the isotope's tabulated quadrupole moment Q (Stone, IAEA, INDC(NDS)-0833, 2021).", "The gradient at Ni is less sure than the known error says. In our repeats of gradients over 0.3 × 10²¹ V/m² that passed our other checks, our DFT code's and VASP's sizes differed by over a quarter at 17 of 48 sites of Ni and 12 of 44 of Ir, against 4% of all others."], "caution": "Some of these results are doubtful; see the notes after them.", "structure": {"cell": {"a": 3.301, "c": 8.128}, "sites": [["Zr", "2a", 0, 0, 0], ["Ni", "2a", 0, 0, 0.3375], ["Cu", "2a", 0, 0, 0.6765]], "relaxed_in": "r²SCAN", "starting_structure": "a calculated one from the Alexandria database"}, "values": {"sites": {"Zr": {"Vzz_1e21_V_per_m2": 1.96, "asymmetry": 0.0, "isotope": "91Zr", "quadrupole_coupling_size_MHz": 8.36, "highest_NQR_line_MHz": 2.51}, "Ni": {"Vzz_1e21_V_per_m2": -2.33, "asymmetry": 0.0, "isotope": "61Ni", "quadrupole_coupling_size_MHz": 9.11, "highest_NQR_line_MHz": 4.56}, "Cu": {"Vzz_1e21_V_per_m2": -0.89, "asymmetry": 0.0, "Vzz_axis": "along c (along its bonds to Ni and Zr)", "isotope": "63Cu", "quadrupole_coupling_size_MHz": 4.74, "highest_NQR_line_MHz": 2.37}}}, "ground_state": {"method": "r²SCAN", "program": "our DFT code", "energy_above_hull_meV_per_atom": 72, "magnetic_order": "none"}, "notes_on_the_results": {"notes": ["By Löwdin's projections, Cu's d orbitals hold 9.66 electrons, and dxy + dx²−y² − (dxz + dyz)/2 − dz² is +0.02, with z along the axis of Vzz. These counts move charge from anions to cations, so they compare only between sites with like neighbours, and to about 0.03 electron. A positive imbalance makes Vzz more positive, but uneven p orbitals, which aren't counted, often outweigh it.", "At Zr and Ni, a coarser mesh of k-points may change the gradient by up to a quarter, or by 0.04 × 10²¹ V/m² where it is small.", "The remaining notes are on the crystal's structure and ground state.", "The crystal lies 72 meV per atom above another structure of this formula, one built by analogy with a form of ZrCoCu, in space group Cmcm."]}, "run_times": {"this_property": ["Our DFT code, r²SCAN single point with electric field gradients (3 atoms, 23,328 k-points): 20 s on 16 vCPUs (AMD EPYC).", "Our DFT code, r²SCAN single point with electric field gradients (3 atoms, 9,000 k-points): 67 s on 4 vCPUs (Intel Xeon).", "Our DFT code, r²SCAN single point (3 atoms, 4,800 k-points): 30 s on 4 vCPUs (Intel Xeon).", "Together these used 12 vCPU-minutes."]}}